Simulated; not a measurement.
{"formula": "CrC3N3H6S6", "space_group": "R-3", "property": "effective masses", "method": {"name": "r²SCAN+rVV10 without spin–orbit coupling or phonons, as the bare bands' conductivity masses, averaged over each edge's carriers at 300 K", "program": "The DFT code and BoltzTraP2 26.3.1"}, "notes": ["A carrier's mass is the harmonic mean over directions.", "The distance to the next band is the least at one k-point, among the states within 0.1 eV of the edge.", "A density-of-states mass is that of one band with both spins which would hold as many carriers.", "The moments are held in their order, which a real crystal may have lost at 300 K. Another order, even of nearly the same energy, can halve or double a heavy mass.", "Coordinates of k are in the reciprocal axes of the conventional cell.", "The remaining notes are on the crystal's structure and ground state.", "Without a U, the gap in r²SCAN+rVV10 of a compound with moments on an open d shell can be several times too narrow.", "r²SCAN+rVV10 can choose the wrong magnetic order, or give one to a crystal that really has none."], "caution": "Some of these results are doubtful; see the notes after them.", "structure": {"cell": {"a": 13.259, "c": 11.097}, "sites": [["Cr", "6c", 0, 0, 0.2448], ["C", "18f", 0.0266, 0.2253, 0.2519], ["N", "18f", 0.0015, 0.3773, 0.9252], ["H", "18f", 0.0056, 0.3551, 0.3245], ["H", "18f", 0.0322, 0.7586, 0.4706], ["S", "18f", 0.0482, 0.877, 0.6393], ["S", "18f", 0.08, 0.1809, 0.1357]], "relaxed_in": "r²SCAN+rVV10", "starting_structure": "a calculated one from the Materials Project"}, "values": {"electron_mass_mₑ": 2.2, "electron_masses_by_direction_mₑ": {"in the ab plane": 1.9, "along c": 2.8}, "electron_density_of_states_mass_mₑ": 4.0, "effective_density_of_conduction_states_at_300_K_per_cm3": 2e+20, "conduction_bottom_at": "near k = (0.26, −0.07, 0.32)", "distance_to_the_next_conduction_band_of_its_spin_eV": 0.0, "distance_to_the_conduction_bottom_of_the_other_spin_eV": 0.5, "hole_mass_mₑ": 3.6, "hole_masses_by_direction_mₑ": {"in the ab plane": 2.9, "along c": 7.0}, "hole_density_of_states_mass_mₑ": 3.6, "effective_density_of_valence_states_at_300_K_per_cm3": 1.7e+20, "valence_top_at": "Γ", "distance_to_the_next_valence_band_of_its_spin_eV": 0.0, "distance_to_the_valence_top_of_the_other_spin_eV": 0.53}, "ground_state": {"method": "r²SCAN+rVV10", "program": "dft", "energy_above_hull_meV_per_atom": 84, "magnetic_order": "ferromagnetic", "kind_of_order_is_decided_in_this_method": false}, "notes_on_the_results": {"notes": ["Two bands of one spin meet at the valence top, to within 5 meV.", "HSE06 puts the valence top at zone-boundary point k = (0.5, 0.5, 0), so the holes' masses may differ from these.", "The remaining notes are on the crystal's structure and ground state.", "The magnetic order is undecided, since the lowest states are too close to rank with confidence.", "The gap depends on the order: in r²SCAN+rVV10 and on the same k-points, another state, with opposed spins and no net moment, has a gap that is 0.15 eV wider."], "on_the_method": {"known_error": "We have no test on magnets or on crystals of molecules or on bands as narrow as its holes', whose masses depend strongly on the functional, and whose real carriers often hop as small polarons."}}, "run_times": {"this_property": ["r²SCAN+rVV10 single point with band energies, 6 runs (38 atoms, 128 k-points, spin-polarised): from 20 s (bands at 1 k-point) to 3.1 min (bands at 320 k-points) on 16 vCPUs, summing to 8.4 min.", "BoltzTraP2, band interpolation and Boltzmann transport (38 atoms, 12 bands, 398 irreducible k-points): 5 s on 4 vCPUs (AMD EPYC).", "Together these used 2.2 vCPU-hours."]}}